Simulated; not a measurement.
{"formula": "AcRhSbO", "space_group": "P4/nmm", "property": "Mössbauer parameters", "of": {"nucleus": "121Sb"}, "method": {"name": "r²SCAN", "program": "dft", "known_error": "In our tests its isomer shifts missed 16 measured ones by 0.5 mm/s on average, and its quadrupole couplings missed 83 measured ones of various elements, three of them Sb's, by 10% in the median."}, "notes": ["The parameters are for atoms at rest. Velocities are for the γ ray of 37.13 keV. The coupling is eQVzz, for the ground level's tabulated quadrupole moment Q of −543 mb (Stone, IAEA, INDC(NDS)-0833, 2021).", "The hyperfine field rests on the calculated magnetic order, leaves out its orbital and dipolar parts, and isn't given as a value. At Sb in Pd₂MnSb it was 15% too large (Phys. Rev. C 13, OSTI 7362589).", "The isomer shift is against InSb, from the density at the nucleus by a straight line that is fitted to the measured shifts of 16 sites. In our tests that line put InSb itself at +0.47 mm/s, and not at zero. How well it ranks similar crystals hasn't been tested.", "Spin–orbit coupling is left out, which can move the gradients at and beside Sb. In our tests it moved some heavy elements' by next to nothing, and Bi's in Bi₂Se₃ by over half.", "The gradients are those of the magnetic state, whose order, uneven filling of the orbitals or slight distortion can give a site a gradient or an asymmetry that the structure's symmetry forbids."], "caution": "The crystal's structure or ground state is in some doubt; see the notes after the results.", "values": {"sites": {"Sb": {"isomer_shift_mm_per_s": 1.18, "quadrupole_coupling_mm_per_s": 2.02, "Vzz_1e21_V_per_m2": -4.61, "asymmetry": 0, "Vzz_axis": "along c", "contact_hyperfine_field_T": null}}}, "structure": {"origin_choice": 2, "cell": {"a": 4.353, "c": 9.11}, "sites": [["Ac", "2c", 0.25, 0.25, 0.3664], ["Rh", "2a", 0.75, 0.25, 0], ["Sb", "2c", 0.25, 0.25, 0.8458], ["O", "2b", 0.75, 0.25, 0.5]], "relaxed_in": "r²SCAN", "starting_structure": "a calculated one from the Alexandria database"}, "ground_state": {"method": "r²SCAN", "program": "dft", "energy_above_hull_meV_per_atom": 0, "magnetic_order": "ferromagnetic", "kind_of_order_is_decided_in_this_method": false}, "notes_on_the_results": {"notes": ["At Sb the calculation gives a contact hyperfine field of +0.5 T, counted as positive along the crystal's net spin moment.", "By Löwdin's projections, Sb's valence shell holds 1.51 s and 3.41 p electrons, of which the p orbital along the axis of Vzz holds 1.15 electrons, and the two across it 1.13 each on average. These counts move charge from anions to cations, so they compare only between sites with like neighbours, and to about 0.03 electron. In our tests an imbalance of under 0.2 electron followed the gradient poorly. In a few test crystals an s electron was worth about −19 mm/s of shift, and a p electron +1.", "The remaining notes are on the crystal's structure and ground state.", "The magnetic order is undecided, since the lowest states are too close to rank with confidence. DFT often gives a metal weak moments that the real one lacks, so this one's may not be real."]}, "run_times": {"this_property": ["r²SCAN single point with electric field gradients, 2 runs (8 atoms, spin-polarised): 53 s (1,152 k-points) and 63 s (2,366 k-points) on 16 vCPUs (Intel Xeon).", "r²SCAN single point (8 atoms, 512 k-points, spin-polarised): 96 s on 4 vCPUs (Intel Xeon).", "Together these used 37 vCPU-minutes."]}}